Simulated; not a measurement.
{"formula": "Y2Zr24O51", "space_group": "Pmm2", "property": "effective masses", "method": {"name": "r²SCAN without spin–orbit coupling or phonons, as the bare bands' conductivity masses, averaged over each edge's carriers at 300 K", "program": "The DFT code and BoltzTraP2 26.3.1", "known_error": "In our tests against HSE06 with spin–orbit coupling, r²SCAN's mean masses were 8% off for the electrons of 12 semiconductors and 13% off for the holes of nine, which were mostly too light."}, "notes": ["A carrier's mass is the harmonic mean over directions.", "The distance to the next band is the least at one k-point, among the states within 0.1 eV of the edge.", "A density-of-states mass gives the effective density of states at 300 K, and can lie under the conductivity mass where a band isn't parabolic.", "Values are capped at 50 mₑ. A heavier mass is only rough, and the interpolation's noise can make it far too light.", "The calculated cell is nearly 13 copies of a smaller one. That folds the bands, so the next band can be the same one, brought from another wavevector.", "The remaining notes are on the crystal's structure and ground state.", "The gap in r²SCAN is typically 20 to 30% too narrow, by our tests."], "structure": {"cell": {"a": 3.601, "b": 3.617, "c": 68.058}, "sites": [["Y", "1a", 0, 0, -0.0007], ["Y", "1d", 0.5, 0.5, 0.0451], ["Zr", "1a", 0, 0, 0.0825], ["Zr", "1a", 0, 0, 0.1591], ["Zr", "1a", 0, 0, 0.2358], ["Zr", "1a", 0, 0, 0.3125], ["Zr", "1a", 0, 0, 0.3893], ["Zr", "1a", 0, 0, 0.466], ["Zr", "1a", 0, 0, 0.5428], ["Zr", "1a", 0, 0, 0.6195], ["Zr", "1a", 0, 0, 0.6962], ["Zr", "1a", 0, 0, 0.7729], ["Zr", "1a", 0, 0, 0.8494], ["Zr", "1a", 0, 0, 0.9253], ["Zr", "1d", 0.5, 0.5, 0.1208], ["Zr", "1d", 0.5, 0.5, 0.1975], ["Zr", "1d", 0.5, 0.5, 0.2742], ["Zr", "1d", 0.5, 0.5, 0.351], ["Zr", "1d", 0.5, 0.5, 0.4277], ["Zr", "1d", 0.5, 0.5, 0.5045], ["Zr", "1d", 0.5, 0.5, 0.5812], ["Zr", "1d", 0.5, 0.5, 0.6579], ["Zr", "1d", 0.5, 0.5, 0.7347], ["Zr", "1d", 0.5, 0.5, 0.8113], ["Zr", "1d", 0.5, 0.5, 0.8875], ["Zr", "1d", 0.5, 0.5, 0.9628], ["O", "1b", 0, 0.5, 0.0228], ["O", "1b", 0, 0.5, 0.0672], ["O", "1b", 0, 0.5, 0.1056], ["O", "1b", 0, 0.5, 0.144], ["O", "1b", 0, 0.5, 0.1824], ["O", "1b", 0, 0.5, 0.2208], ["O", "1b", 0, 0.5, 0.2591], ["O", "1b", 0, 0.5, 0.2975], ["O", "1b", 0, 0.5, 0.3359], ["O", "1b", 0, 0.5, 0.3743], ["O", "1b", 0, 0.5, 0.4126], ["O", "1b", 0, 0.5, 0.451], ["O", "1b", 0, 0.5, 0.4894], ["O", "1b", 0, 0.5, 0.5278], ["O", "1b", 0, 0.5, 0.5661], ["O", "1b", 0, 0.5, 0.6045], ["O", "1b", 0, 0.5, 0.6429], ["O", "1b", 0, 0.5, 0.6812], ["O", "1b", 0, 0.5, 0.7195], ["O", "1b", 0, 0.5, 0.7579], ["O", "1b", 0, 0.5, 0.7961], ["O", "1b", 0, 0.5, 0.8341], ["O", "1b", 0, 0.5, 0.8718], ["O", "1b", 0, 0.5, 0.9089], ["O", "1b", 0, 0.5, 0.9453], ["O", "1b", 0, 0.5, 0.9813], ["O", "1c", 0.5, 0, 0.06], ["O", "1c", 0.5, 0, 0.0978], ["O", "1c", 0.5, 0, 0.136], ["O", "1c", 0.5, 0, 0.1743], ["O", "1c", 0.5, 0, 0.2126], ["O", "1c", 0.5, 0, 0.251], ["O", "1c", 0.5, 0, 0.2893], ["O", "1c", 0.5, 0, 0.3277], ["O", "1c", 0.5, 0, 0.3661], ["O", "1c", 0.5, 0, 0.4044], ["O", "1c", 0.5, 0, 0.4428], ["O", "1c", 0.5, 0, 0.4812], ["O", "1c", 0.5, 0, 0.5195], ["O", "1c", 0.5, 0, 0.5579], ["O", "1c", 0.5, 0, 0.5963], ["O", "1c", 0.5, 0, 0.6347], ["O", "1c", 0.5, 0, 0.673], ["O", "1c", 0.5, 0, 0.7114], ["O", "1c", 0.5, 0, 0.7498], ["O", "1c", 0.5, 0, 0.7882], ["O", "1c", 0.5, 0, 0.8266], ["O", "1c", 0.5, 0, 0.8652], ["O", "1c", 0.5, 0, 0.9038], ["O", "1c", 0.5, 0, 0.9428], ["O", "1c", 0.5, 0, 0.9817]], "relaxed_in": "r²SCAN", "starting_structure": "a calculated one from the Materials Project"}, "values": {"electron_mass_mₑ": 0.97, "electron_masses_by_direction_mₑ": {"along b": 0.61, "along a": 0.69, "along c": "over 50"}, "electron_density_of_states_mass_mₑ": 0.82, "effective_density_of_conduction_states_at_300_K_per_cm3": 1.9e+19, "distance_to_the_next_conduction_band_eV": 1.05, "hole_mass_mₑ": 1.9, "hole_masses_by_direction_mₑ": {"along a": 1.2, "along b": 1.4, "along c": "over 50"}, "hole_density_of_states_mass_mₑ": 0.92, "effective_density_of_valence_states_at_300_K_per_cm3": 2.2e+19, "distance_to_the_next_valence_band_eV": 0.01}, "ground_state": {"method": "r²SCAN", "program": "dft", "energy_above_hull_meV_per_atom": 55, "magnetic_order": "none"}, "notes_on_the_results": {"notes": ["Electrons: 0.61 mₑ along b, 0.69 along a and over 100000 along c, with a harmonic mean of 0.97. Their density-of-states mass, with all bands and valleys, is 0.82 mₑ. At the edge's own wavevector, the next band lies 1.65 eV higher. Among the states within 0.1 eV of the edge, that vertical distance falls to about 1.05 eV.", "Holes: 1.18 mₑ along a, 1.40 along b and over 100000 along c, with a harmonic mean of 1.92. Their density-of-states mass, with all bands and valleys, is 0.92 mₑ. At the edge's own wavevector, the next band lies 0.12 eV lower. Among the states within 0.1 eV of the edge, that vertical distance falls to about 0.01 eV."]}, "run_times": {"this_property": ["r²SCAN single point with band energies, 7 runs (77 atoms, 40 k-points): from 35 s (bands at 2 k-points) to 5.2 min (bands at 160 k-points) on 16 vCPUs (AMD EPYC), summing to 23 min.", "BoltzTraP2, band interpolation and Boltzmann transport (77 atoms, 30 bands, 76 irreducible k-points): 6 s on 4 vCPUs (AMD EPYC).", "Together these used 6.0 vCPU-hours."]}}